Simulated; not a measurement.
{"formula": "GeN2", "space_group": "Pa-3", "property": "band gap", "method": {"name": "HSE06, without phonons or spin–orbit coupling, but for the values that name the coupling", "program": "dft", "known_error": "In our tests on 150 semiconductors to which it gave 1 to 4 eV, HSE06 missed the measured gap by 0.3 eV on average, and was up to about 1 eV too narrow in ionic ones."}, "notes": ["HSE06's band edges were sought on its k-mesh, at points where the ground state's bands lie at or near their edges, and where its own levels pointed to a narrower gap. So a place that symmetry doesn't fix is usually taken from those bands, and is only rough.", "Coordinates of k are in the reciprocal axes of the conventional cell."], "values": {"band_gap_eV": 3.86, "gap_type": "indirect", "valence_top_at": "Γ", "conduction_bottom_at": "near k = (0.25, 0.25, 0.25)", "least_direct_gap_eV": 4.38, "least_direct_gap_at": "near k = (0.2, 0, 0)", "band_gap_with_spin_orbit_eV": 3.86}, "structure": {"cell": {"a": 4.678}, "sites": [["Ge", "4a", 0, 0, 0], ["N", "8c", 0.4103, 0.4103, 0.4103]], "relaxed_in": "r²SCAN", "starting_structure": "a calculated one from the Open Quantum Materials Database"}, "ground_state": {"method": "r²SCAN", "program": "dft", "energy_above_hull_meV_per_atom": 325, "band_gap_eV": 2.97, "magnetic_order": "none"}, "notes_on_the_results": {"notes": ["Spin–orbit coupling doesn't change the gap in r²SCAN on this structure, and so is taken not to change HSE06's."]}, "run_times": {"this_property": ["HSE06 single point with band energies, 2 runs (12 atoms, 5×5×5 k-mesh): 14 s (bands at 2 k-points) and 18 s (bands at 1 k-point) on 16 vCPUs (AMD EPYC).", "r²SCAN+SOC single point with band energies (12 atoms, 5×5×5 k-mesh, with a search for the band edges): 43 s on 16 vCPUs (Intel Xeon).", "Together these used 20 vCPU-minutes.", "Of these, the runs added for a study of the band edges with spin–orbit coupling used 11 vCPU-minutes."]}}